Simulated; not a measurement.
{"formula": "Na2Cd3Br8", "space_group": "C2/m", "property": "relaxed structure and formation energy", "method": {"name": "r²SCAN+rVV10", "program": "dft"}, "notes": ["A learned potential took the relaxation's first steps, and DFT finished it. No distortion of lower symmetry was looked for, except any that an order of spins or orbitals brings, so the crystal may be unstable against one.", "The hull is built from a list of measured and predicted phases of these elements, in the same method. Most of those were relaxed by a learned potential and then loosely by DFT, which in a few left the potential's cell as it was.", "A label such as Cd1 counts that element's sites, in the structure's order.", "The formation energy is relative to bcc Na, hcp Cd and solid Br₂.", "Our list of phases has no other structure of this formula, so none was compared.", "The gap of a halide in r²SCAN+rVV10 is typically 25 to 35% too narrow, by our tests."], "caution": "Some of these results are doubtful; see the notes after them.", "structure": {"cell": {"a": 13.271, "b": 8.131, "c": 6.944, "beta": 91.53}, "sites": [["Na", "4i", 0.2743, 0, 0.9815], ["Cd", "2a", 0, 0, 0], ["Cd", "4h", 0, 0.2572, 0.5], ["Br", "4i", 0.117, 0, 0.3379], ["Br", "4i", 0.3784, 0, 0.6312], ["Br", "8j", 0.1208, 0.2348, 0.8344]], "relaxed_in": "r²SCAN+rVV10", "before_relaxation": {"source": "a calculated one from the Alexandria database", "space_group": "C2/m", "cell": {"a": 14.342, "b": 8.205, "c": 7.177, "beta": 100.8}, "sites": [["Na", "4i", 0.2784, 0, 0.9001], ["Cd", "2a", 0, 0, 0], ["Cd", "4h", 0, 0.2539, 0.5], ["Br", "4i", 0.1087, 0, 0.3719], ["Br", "4i", 0.3842, 0, 0.5925], ["Br", "8j", 0.1154, 0.2346, 0.8687]]}}, "values": {"formation_energy_eV_per_atom": -1.25, "energy_above_hull_meV_per_atom": 30, "cohesive_energy_eV_per_atom": 2.64, "band_gap_eV": 3.39, "gap_is_direct": false, "least_direct_gap_eV": 3.48, "density_g_per_cm3": 4.53, "volume_Å3_per_atom": 28.81, "magnetic_order": "none", "dimensions_of_bonding": 3, "is_polar": false, "nearest_neighbours_Å": {"Cd–Br": 2.72, "Na–Br": 2.83}, "neighbours": {"Na": "6 Br at 2.83 to 3.28 Å [NaBr₆ octahedron, uneven bonds, angles 79 to 98°]", "Cd1": "6 Br (4 at 2.76 and 2 at 2.78 Å) [CdBr₆ octahedron]", "Cd2": "6 Br (2 at 2.72, 2 at 2.79 and 2 at 2.85 Å) [CdBr₆ octahedron, angles 86 to 96°]", "Br1": "3 Cd (1 at 2.78 and 2 at 2.85 Å) and 1 Na at 3.28 Å", "Br2": "2 Cd at 2.72 Å and 1 Na at 2.83 Å", "Br3": "2 Cd at 2.76 and 2.79 Å and 2 Na at 2.85 and 2.95 Å"}, "shortest_distances_of_other_pairs_Å": {"Na–Cd": 3.65, "Cd–Cd": 3.95}, "lowest_mixture_of_other_formulas": [{"formula": "CdBr2", "space_group": "P6_3mc", "share_of_atoms": 0.692, "formation_energy_eV_per_atom": -1.048, "structure_is_from": "the Materials Project"}, {"formula": "NaBr", "space_group": "Fm-3m", "share_of_atoms": 0.308, "formation_energy_eV_per_atom": -1.8, "structure_is_from": "the Materials Project"}], "energy_above_that_mixture_meV_per_atom": 30}, "notes_on_the_results": {"notes": ["The crystal's relaxation moved far from the starting structure.", "Through its 6 Br, Na shares a face with 1 Cd, edges with 2 Na, and corners with 10 Cd. Through its 6 Br, Cd1 shares faces with 2 Na, edges with 4 Cd, and corners with 4 Na. Through its 6 Br, Cd2 shares edges with 4 Cd, and corners with 8 Na.", "No moments survive from a start with parallel spins.", "The band gap is indirect, from the zone-boundary point k = (1, 0, 0) to Γ. The least direct gap lies at Γ. Here k is in the reciprocal axes of the conventional cell."], "on_the_method": {"known_error": "On compounds with a large volume per atom in our tests, it missed measured formation enthalpies by 0.06 eV per atom and volumes by 1.7% on average. Its competing phases and elements may have used any of our builds. Put on one zero, their energies agreed within 0.13 meV per atom in nine of ten, but about one magnetic run in fifty ended in another state."}}, "run_times": {"relaxation_and_ground_state": ["The learned potential PET-MAD, first guess at the structure, which DFT may not use (13 atoms): 18 s on 4 vCPUs (AMD EPYC).", "r²SCAN+rVV10 single point (13 atoms, 30 k-points, spin-polarised): 28 s on 4 vCPUs (Intel Xeon).", "r²SCAN+rVV10 single point (13 atoms, 96 k-points): 9 s on 16 vCPUs (Intel Xeon).", "r²SCAN+rVV10 relaxation, 2 runs (13 atoms, 30 k-points): 6 s (2 steps) and 28 s (8 steps) on 16 vCPUs (Intel Xeon).", "r²SCAN+rVV10 single point with band energies (13 atoms, 30 k-points, bands at 65 k-points): 11 s on 16 vCPUs (Intel Xeon).", "r²SCAN+rVV10 single point with band energies (13 atoms, 30 k-points, bands at 10 k-points): 19 s on 4 vCPUs (Intel Xeon).", "Together these used 19 vCPU-minutes."]}}